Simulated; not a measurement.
{"formula": "Zr3InN", "space_group": "R-3c", "property": "electric field gradients and quadrupole couplings", "method": {"name": "r²SCAN", "program": "dft", "known_error": "In our tests on 74 crystals, 83 quadrupole couplings of various elements lay typically 10% from the measured ones, and within 25% four times in five, though small ones can be far off."}, "notes": ["The gradients are for atoms at rest. Vzz is the tensor's principal value of largest size. A coupling is the size of eQVzz/h, for the isotope's tabulated quadrupole moment Q (Stone, IAEA, INDC(NDS)-0833, 2021).", "Spin–orbit coupling is left out, which can move the gradients at and beside In. In our tests it moved some heavy elements' by next to nothing, and Bi's in Bi₂Se₃ by over half."], "caution": "Some of these results are doubtful; see the notes after them.", "values": {"sites": {"Zr": {"Vzz_1e21_V_per_m2": -14.2, "asymmetry": 0.09, "isotope": "91Zr", "quadrupole_coupling_size_MHz": 60.4, "highest_NQR_line_MHz": 18.1}, "In": {"Vzz_1e21_V_per_m2": -3.88, "asymmetry": 0.0, "Vzz_axis": "along c", "isotope": "115In", "quadrupole_coupling_size_MHz": 72.3, "highest_NQR_line_MHz": 12.1}, "N": {"Vzz_1e21_V_per_m2": 0.32, "asymmetry": 0.0, "isotope": "14N", "quadrupole_coupling_size_MHz": 0.156, "highest_NQR_line_MHz": 0.117}}}, "structure": {"cell": {"a": 6.461, "c": 15.208}, "sites": [["Zr", "18e", 0.4722, 0, 0.25], ["In", "6a", 0, 0, 0.25], ["N", "6b", 0, 0, 0]], "relaxed_in": "r²SCAN", "starting_structure": "a calculated one from the Alexandria database"}, "ground_state": {"method": "r²SCAN", "program": "dft", "energy_above_hull_meV_per_atom": 93, "magnetic_order": "none"}, "notes_on_the_results": {"notes": ["By Löwdin's projections, In's p orbital along the axis of Vzz holds 0.92 electrons, and the two across it 0.88 each on average. These counts move charge from anions to cations, so they compare only between sites with like neighbours, and to about 0.03 electron. In our tests an imbalance of under 0.2 electron followed the gradient poorly.", "At Zr and N, a coarser mesh of k-points may change the gradient by up to a quarter, or by 0.04 × 10²¹ V/m² where it is small.", "The remaining notes are on the crystal's structure and ground state.", "The crystal lies 93 meV per atom above another structure of this formula, one built by analogy with a form of Zr₃AlN, in space group Cmcm."]}, "run_times": {"this_property": ["r²SCAN single point with electric field gradients, 2 runs (10 atoms): 13 s (10×10×10 k-mesh) and 27 s (13×13×13 k-mesh) on 16 vCPUs (Intel Xeon).", "r²SCAN single point (10 atoms, 8×8×8 k-mesh): 40 s on 4 vCPUs (Intel Xeon).", "Together these used 13 vCPU-minutes."]}}